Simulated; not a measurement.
{"formula": "LaNi4Zn", "space_group": "P-6m2", "property": "Bader charges", "method": {"name": "r²SCAN, with Bader's analysis of the density", "program": "our DFT code", "known_error": "In our tests on over 100 crystals, our DFT code's and VASP's mean charges of an element differed by 0.01 e in the median, and by about 0.3 e at most, in perchlorates, where our DFT code's match a calculation with all the electrons."}, "notes": ["A Bader charge is not an oxidation state: in a salt it's usually smaller, and in an alloy it also counts how the atoms share the space.", "Our own script averages the atoms' charges, and gives any maximum of the density on a bond between two like atoms of a non-metal or metalloid to those atoms.", "Electrons between the atoms, as in an electride, count as an atom's unless the density has a maximum there."], "structure": {"cell": {"a": 5.075, "c": 3.91}, "sites": [["La", "1a", 0, 0, 0], ["Ni", "1c", "1/3", "2/3", 0], ["Ni", "3k", 0.497, 0.503, 0.5], ["Zn", "1e", "2/3", "1/3", 0]], "relaxed_in": "r²SCAN", "starting_structure": "a calculated one from the Materials Project"}, "values": {"mean_charges_e": {"La": 1.45, "Ni": -0.36, "Zn": -0.01}, "mean_basin_volumes_Å3": {"La": 19.9, "Ni": 13.7, "Zn": 12.6}}, "ground_state": {"method": "r²SCAN", "program": "our DFT code", "energy_above_hull_meV_per_atom": 18, "magnetic_order": "none"}, "notes_on_the_results": {"notes": ["The remaining notes are on the crystal's structure and ground state.", "The crystal lies 18 meV per atom above another structure of this formula, one built by analogy with a form of LaNi₄Al, in space group Cmmm."]}, "run_times": {"this_property": ["Our DFT code, r²SCAN single point with Bader charges (6 atoms, 1,300 k-points): 28 s on 4 vCPUs (AMD EPYC)."]}}